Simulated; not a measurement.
{"formula": "Ba2ZnN2", "space_group": "I4/mmm", "property": "point defect", "of": {"defect": "Al on Zn's site"}, "method": {"name": "HSE06 supercell at one k-point, with the atoms held where r²SCAN left them after a search in PBEsol, and corrected for its size", "program": "VASP 6.6.1, with our DFT code for the band gap and the permittivities, and pydefect 0.10.1 for the correction"}, "notes": ["Charges from +1 to −1 were calculated, in a supercell of 60 atoms whose images lie 11.8 Å apart. There, at one mean-value k-point, away from Γ, VASP relaxed eight defect structures with PBEsol, and then, with r²SCAN, the best at each charge that the defect held. A relaxation stops, often at its first step in the second functional, once it is predicted to gain under 4 meV more in the first or 8 meV in the second, and that gain is counted. One that runs out of steps may have up to 50 meV left. The size correction (after Kumagai and Oba) uses a static permittivity of 23 to 32 by axis.", "Only the nearest neighbours are listed, so longer bonds may be left out."], "caution": "Some of these results are doubtful; see the notes after them.", "values": {"host_band_gap_eV": 1.28, "stable_charges": [1, 0], "transition_levels": [{"charges": "+1/0", "above_valence_band_eV": 0.99, "below_conduction_band_eV": 0.28}]}, "structure": {"cell": {"a": 4.175, "c": 12.904}, "sites": [["Ba", "4e", 0, 0, 0.3444], ["Zn", "2a", 0, 0, 0], ["N", "4e", 0, 0, 0.1409]], "relaxed_in": "r²SCAN", "starting_structure": "a measured one from the Crystallography Open Database"}, "ground_state": {"method": "r²SCAN", "program": "our DFT code", "energy_above_hull_meV_per_atom": 0, "magnetic_order": "none"}, "notes_on_the_results": {"notes": ["VASP then ran HSE06 on three of the defect's structures and on the perfect cell, with the atoms held. Those are the states that were stable in r²SCAN or might become so, and the hybrid hasn't tested any other charge. The valence-band top is the perfect cell's highest level, moved by r²SCAN's step from its k-point to the true top, and the gap of 1.3 eV is HSE06's by our DFT code.", "As the Fermi level rises through the gap, the defect's charge goes from +1 to 0. (+1/0) lies 0.99 eV above the valence-band top and 0.28 eV below the conduction-band bottom. No negative state was found to be stable in the gap (though the crossing (0/−1) lies only 0.13 eV inside the conduction band).", "Counting from the valence-band top, the study from r²SCAN's energies, in the same gap, has (+1/0) at 0.98 eV.", "At a charge of +1, it has 2 N at 1.73 Å, where Zn had 2 N at 1.82 Å. At a charge of 0, with one unpaired electron and 50% of the atoms' spin on two N and one Al, it has 2 N at 1.78 Å, where Zn had 2 N at 1.82 Å.", "Not every starting structure settled in the search for a distortion that traps an electron at a charge of +1, so a lower state at a charge of 0 may have been missed.", "The remaining notes are on the crystal's structure and ground state.", "At its size, the gap in r²SCAN is typically 20 to 40% too narrow, by our tests, and can be under half the real one."], "on_the_method": {"known_error": "Twenty donors' levels were 0.13 eV from measured ones on average, but the eight deeper than 0.1 eV were 0.3 off and the worst 1.2."}}, "run_times": {"this_property": ["Our DFT code, r²SCAN single point (5 atoms, 100 k-points): 3 s on 4 vCPUs (Intel Xeon 6975P-C).", "Our DFT code, HSE06 single point with band energies (5 atoms, 147 k-points, bands at 1 k-point): 31 s on 16 vCPUs (AMD EPYC).", "Our DFT code, r²SCAN single point with band energies (5 atoms, 147 k-points, bands at 4 k-points): 6 s on 4 vCPUs (AMD EPYC).", "Our DFT code, r²SCAN DFPT Γ-point phonons, permittivity and Born charges with their ground state (5 atoms, 400 k-points, further k-points of its own for the field's response): 21 s on 16 vCPUs (AMD EPYC).", "pydefect, finite-size charge corrections, 9 runs: 2 to 3 s each on 4 vCPUs (AMD EPYC), summing to 22 s.", "Its runs, timed or not, include those on the perfect crystal, and the semilocal search for the defect's structures."]}}